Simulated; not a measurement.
{"formula": "Ag2Au", "space_group": "Cm", "property": "relaxed structure and formation energy", "method": {"name": "r²SCAN", "program": "dft", "known_error": "On alloys and other crystals with few anions or none in our tests, it missed measured formation enthalpies by 0.05 eV per atom and volumes by 1.5% on average. Its competing phases and elements may have used any of our builds. Put on one zero, their energies agreed within 0.13 meV per atom in nine of ten, but about one magnetic run in fifty ended in another state."}, "notes": ["A learned potential took the relaxation's first steps, and DFT finished it. No distortion of lower symmetry was looked for, except any that an order of spins or orbitals brings, so the crystal may be unstable against one.", "The values with spin–orbit coupling rest on a further run, with no atom moved. All the others leave it out.", "The hull is built from a list of measured and predicted phases of these elements, in the same method. Most of those were relaxed by a learned potential and then loosely by DFT, which in a few left the potential's cell as it was.", "In our tests the cohesive energies of 22 transition metals missed by 0.4 eV per atom on average, and a compound carries its elements' errors in proportion.", "The states at the Fermi level are averaged over about 0.1 eV.", "A label such as Ag1 counts that element's sites, in the structure's order.", "The formation energy is relative to fcc Ag and fcc Au."], "values": {"formation_energy_eV_per_atom": -0.046, "energy_above_hull_meV_per_atom": 20, "cohesive_energy_eV_per_atom": 3.1, "band_gap_eV": 0.0, "states_at_fermi_level_per_eV_per_atom": 0.26, "unenhanced_sommerfeld_coefficient_mJ_per_K2_per_mol_of_atoms": 0.61, "density_g_per_cm3": 13.13, "volume_Å3_per_atom": 17.39, "magnetic_order": "none", "formation_energy_with_spin_orbit_eV_per_atom": -0.044, "band_gap_with_spin_orbit_eV": 0.0, "states_at_fermi_level_with_spin_orbit_per_eV_per_atom": 0.26, "dimensions_of_bonding": 3, "is_polar": true, "nearest_neighbours_Å": {"Ag–Au": 2.88, "Ag–Ag": 2.89, "Au–Au": 2.89}, "neighbours": {"Ag1": "7 Ag (2 at 2.89 and 5 at 2.91 Å) and 5 Au (2 at 2.91, 1 at 2.92 and 2 at 2.93 Å) [anticuboctahedron]", "Ag2": "4 Au (2 at 2.88 and 2 at 2.89 Å) and 8 Ag at 2.89 to 2.93 Å [anticuboctahedron]", "Ag3": "9 Ag at 2.89 to 2.92 Å and 3 Au at 2.91 Å [anticuboctahedron]", "Ag4": "8 Ag at 2.89 to 2.93 Å and 4 Au (1 at 2.90 and 3 at 2.92 Å) [anticuboctahedron]", "Au1": "8 Ag at 2.88 to 2.93 Å and 4 Au (2 at 2.89 and 2 at 2.94 Å) [anticuboctahedron]", "Au2": "4 Au (2 at 2.89 and 2 at 2.94 Å) and 8 Ag (2 at 2.89, 4 at 2.91 and 2 at 2.92 Å) [anticuboctahedron]"}, "lowest_mixture_of_other_formulas": [{"formula": "Ag3Au", "space_group": "Pm-3m", "share_of_atoms": 0.533, "formation_energy_eV_per_atom": -0.059, "structure_is_from": "the Materials Project"}, {"formula": "Ag4Au3", "space_group": "Immm", "share_of_atoms": 0.467, "formation_energy_eV_per_atom": -0.074, "structure_is_from": "Alexandria"}], "energy_above_that_mixture_meV_per_atom": 20}, "structure": {"cell": {"a": 10.795, "b": 2.89, "c": 6.949, "beta": 105.7}, "sites": [["Ag", "2a", 0, 0, 0], ["Ag", "2a", 0.0559, 0, 0.6134], ["Ag", "2a", 0.3323, 0, 0.6666], ["Ag", "2a", 0.6673, 0, 0.3335], ["Au", "2a", 0.3916, 0, 0.2826], ["Au", "2a", 0.7221, 0, 0.9442]], "relaxed_in": "r²SCAN", "before_relaxation": {"source": "a calculated one from the Alexandria database", "space_group": "Cm", "cell": {"a": 10.876, "b": 2.991, "c": 6.979, "beta": 106.78}, "sites": [["Ag", "2a", 0, 0, 0], ["Ag", "2a", 0.0521, 0, 0.6063], ["Ag", "2a", 0.332, 0, 0.6662], ["Ag", "2a", 0.667, 0, 0.333], ["Au", "2a", 0.3873, 0, 0.2748], ["Au", "2a", 0.7189, 0, 0.9378]]}}, "notes_on_the_results": {"notes": ["Another structure of this formula, one from Alexandria in space group Immm, lies 20 meV per atom below the crystal. That structure has a formation energy of −0.065 eV per atom and 17.3 Å³ per atom, and is listed with 3 atoms in its primitive cell. On its own mesh of k-points, that structure's gap is zero in r²SCAN.", "No lower state came from starting with parallel spins."]}, "run_times": {"relaxation_and_ground_state": ["The learned potential PET-MAD, first guess at the structure, which DFT may not use (6 atoms): 11 s on 4 vCPUs (AMD EPYC).", "r²SCAN single point, 5 runs (6 atoms): from 9 s (96 k-points, spin-polarised) to 32 s (972 k-points) on 4 vCPUs (Intel Xeon), summing to 94 s.", "r²SCAN relaxation, 2 runs (6 atoms): 22 s (400 k-points, 5 steps) and 41 s (972 k-points, 4 steps) on 16 vCPUs (Intel Xeon).", "r²SCAN single point with band energies (6 atoms, 480 k-points, bands at 614 k-points): 30 s on 16 vCPUs (Intel Xeon).", "r²SCAN single point with density of states (6 atoms, 225 k-points, 1,800-point k-mesh for the density of states): 21 s on 16 vCPUs (Intel Xeon).", "r²SCAN+SOC single point with density of states (6 atoms, 225 k-points, 1,800-point k-mesh for the density of states): 84 s on 16 vCPUs (Intel Xeon).", "Together these used 60 vCPU-minutes."]}}